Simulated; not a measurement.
{"formula": "Ca2SiO4", "space_group": "P2_1/m", "property": "band gap under pressure", "method": {"name": "r²SCAN, from cells of slightly less and more volume with the shape and atoms relaxed, at 0 K", "program": "dft", "known_error": "In our tests of r²SCAN on nine mostly stiff crystals without moments, the gap's dE/d ln V was on average 1.0 eV from the measured one and its dE/dP 7 meV per GPa, though a soft crystal's error per GPa can be many times that."}, "notes": ["The remaining notes are on the crystal's structure and ground state.", "The gap in r²SCAN is typically 20 to 30% too narrow, by our tests."], "structure": {"cell": {"a": 5.363, "b": 5.573, "c": 6.421, "beta": 108.7}, "sites": [["Ca", "2e", 0.1833, 0.25, 0.0307], ["Ca", "2e", 0.2875, 0.25, 0.5707], ["Si", "2e", 0.7453, 0.25, 0.1982], ["O", "2e", 0.5482, 0.25, 0.3452], ["O", "2e", 0.5787, 0.25, 0.9368], ["O", "4f", 0.0513, 0.5217, 0.7463]], "relaxed_in": "r²SCAN", "starting_structure": "a calculated one from the Open Quantum Materials Database"}, "values": {"gap_slope_with_pressure_meV_per_GPa": 76.6, "gap_slope_with_log_volume_eV": -5.72, "least_direct_gap_slope_with_log_volume_eV": -5.69, "hydrostatic_bulk_modulus_GPa": 74.6}, "measured": ["Measured on Ca2SiO4 (P21/c): bulk modulus 103 GPa (powder)."], "ground_state": {"method": "r²SCAN", "program": "dft", "energy_above_hull_meV_per_atom": 77, "band_gap_eV": 5.44, "magnetic_order": "none"}, "notes_on_the_results": {"notes": ["With 2% less and more volume (steps of 0.02 in ln V), and the shape and atoms relaxed, the pressure changes by +1.56 and −1.43 GPa, which is a bulk modulus of 74.6 GPa. Each 1% of volume changes a by 0.28%, b by 0.54% and c by 0.12%, and the angles too.", "The r²SCAN gap changes by +115 meV when squeezed and by −114 meV when stretched, so dE/d ln V is −5.72 eV and dE/dP is 76.6 meV per GPa.", "The least direct gap changes by +114 meV when squeezed and by −113 meV when stretched, so its dE/d ln V is −5.69 eV and its dE/dP is 76.2 meV per GPa.", "The remaining notes are on the crystal's structure and ground state.", "The crystal lies 77 meV per atom above another structure of this formula, a measured one (COD 9014595) in space group Pnma."]}, "run_times": {"this_property": ["r²SCAN relaxation in a fixed cell, 7 runs (14 atoms, 210 k-points): from 6 s (3 steps) to 15 s (5 steps) on 16 vCPUs, summing to 69 s.", "r²SCAN single point with band energies, 2 runs (14 atoms, 48 k-points, bands at 75 k-points): 8 s each on 4 vCPUs (AMD EPYC).", "r²SCAN single point with band energies (14 atoms, 48 k-points, bands at 88 k-points): 7 s on 16 vCPUs (Intel Xeon).", "Together these used 21 vCPU-minutes."]}}